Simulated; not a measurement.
{"formula": "RhAs3", "space_group": "Im-3", "property": "the elastic constants, and the bulk, shear and Young's moduli", "method": {"name": "small strains, starting from the crystal as relaxed in r²SCAN", "program": "VASP 6.6.1", "run_in": "r²SCAN", "as_run": ["VASP strained the relaxed crystal, in r²SCAN."], "in_general": "The cell is strained slightly along each independent direction, its atoms are relaxed, and the elastic constants are read from the stresses, in the ground state's own method and magnetic order. The moduli are Hill's means for a dense polycrystal at 0 K. They say how a perfect crystal gives at first, and nothing of when it yields or breaks. Our DFT code, VASP or ABINIT gives the forces and stresses, and our own scripts fit the constants to them. Outside our DFT code they also relax the atoms, and they correct VASP's stress for its cutoff."}, "notes": ["VASP strained the relaxed crystal, in r²SCAN."], "values": {"bulk_modulus_in_GPa": 128, "shear_modulus_in_GPa": 84, "Young's_modulus_in_GPa": 206}, "structure": {"cell": {"a": 8.504}, "sites": [["Rh", "8c", 0.25, 0.25, 0.25], ["As", "24g", 0, 0.1458, 0.3485]], "relaxed_in": "r²SCAN", "starting_structure": "a measured one from the Crystallography Open Database"}, "notes_on_the_results": {"notes": ["Elastic constants in GPa (atoms relaxed under strains of about 2%): C₁₁ = 248, C₁₂ = 67.8, C₄₄ = 79.5.", "A polycrystal, by Hill's mean: bulk modulus 128 GPa, shear modulus 83.5 GPa, Young's modulus 206 GPa, Poisson's ratio 0.23."]}, "run_times": {"this_calculation": ["The learned potential PET-OMat, finite-difference Hessian to precondition DFT's relaxation, 2 runs (16 atoms): 11 s each on 4 vCPUs (AMD EPYC).", "VASP, r²SCAN relaxation in a fixed cell for the elastic constants, 2 runs (16 atoms, 8×8×8 k-mesh, 3 steps): 37 to 67 min each on 32 vCPUs (AMD EPYC).", "Together these used 55 vCPU-hours."]}}